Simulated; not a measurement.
{"formula": "Li6NBr3", "space_group": "Ibca", "property": "point defect", "of": {"defect": "Se on Br's site", "site": ["Br", "8d", 0.25, 0.2306, 0]}, "method": {"name": "r²SCAN supercell at one k-point, searched from several starting structures in PBEsol, corrected for its size, and set against HSE06's band edges", "program": "VASP 6.6.1, with our DFT code for the band edges and the permittivity, and pydefect 0.10.1 for the correction", "known_error": "Twenty-four acceptors' levels were 0.26 eV from measured ones on average, and mostly too deep; formation energies were 0.5 eV off for Schottky and Frenkel pairs, nearly all in halides, and a like calculation of neutral oxygen vacancies was 0.8 eV off."}, "notes": ["Charges from +1 to −1 were calculated, in a supercell of 80 atoms whose images lie 11.4 Å apart. There, at one mean-value k-point, away from Γ, VASP relaxed ten defect structures with PBEsol, and then, with r²SCAN, the best at each charge that the defect held. A relaxation stops, often at its first step in the second functional, once it is predicted to gain under 4 meV more in the first or 8 meV in the second, and that gain is counted. One that runs out of steps may have up to 50 meV left. The size correction (after Kumagai and Oba) uses a static permittivity of 8.0 to 8.2 by axis. Of three sites it is on the one that is lowest at a charge of −1, by 0.03 and 0.03 eV in PBEsol. Its other charges were started only there, and on another site its levels may differ. Of the five sites that Br has, only three were calculated.", "Only the nearest neighbours are listed, so longer bonds may be left out.", "The remaining notes are on the crystal's structure and ground state.", "The gap in r²SCAN is typically 20 to 30% too narrow, by our tests."], "caution": "Some of these results are doubtful; see the notes after them.", "structure": {"cell": {"a": 11.409, "b": 11.508, "c": 22.569}, "sites": [["Li", "16f", 0.0649, 0.1058, 0.0578], ["Li", "16f", 0.1066, 0.1114, 0.4646], ["Li", "16f", 0.1123, 0.0667, 0.9465], ["Li", "16f", 0.1358, 0.142, 0.2191], ["Li", "16f", 0.1462, 0.1792, 0.8067], ["Li", "16f", 0.1839, 0.1442, 0.6934], ["N", "8a", 0, 0, 0], ["N", "8b", 0.25, 0.25, 0.25], ["Br", "8c", 0.4713, 0, 0.25], ["Br", "8d", 0.25, 0.2306, 0], ["Br", "8e", 0, 0.25, 0.1368], ["Br", "8e", 0, 0.25, 0.3857], ["Br", "16f", 0.231, 0.0102, 0.127]], "relaxed_in": "r²SCAN", "starting_structure": "a calculated one from the Materials Project"}, "values": {"stable_charges": null, "transition_levels": null, "formation_energy_with_fermi_level_at_valence_band_top_eV": null, "formation_energy_with_fermi_level_in_mid_gap_eV": null}, "ground_state": {"method": "r²SCAN", "program": "our DFT code", "energy_above_hull_meV_per_atom": 8, "magnetic_order": "none"}, "notes_on_the_results": {"notes": ["The band edges are HSE06's, by our DFT code, 3.5 eV apart. Aligned by the mean electrostatic potential, HSE06's valence-band top lies 0.59 eV below r²SCAN's, and its conduction-band bottom 0.03 eV above r²SCAN's, whose gap is 2.86 eV with the supercell's settings. Unless it is said below, a deep level stays put while those edges move, so its depth changes by that edge's shift.", "The defect's levels aren't settled, since at a charge of +1 the whole cell rearranged. Started from the same rearrangement, the perfect supercell gains nothing that matters in PBEsol, so the rearrangement is the defect's own, and reaches too far for this cell.", "The study goes on without counting those runs of the defect, so none of the numbers below is settled. As the Fermi level rises through the gap, the defect's charge goes from 0 to −1. (0/−1) lies 1.27 eV above the valence-band top and 2.22 eV below the conduction-band bottom: its hole traps itself on a single N (one with 6 Li neighbours). That comes from the closed shell's own orbital, counted from the band edge, which avoids the self-interaction that spreads such a carrier. This level moves with that edge, so HSE06's shift is no part of its depth.", "At a charge of −1, it has 6 Li at 2.46 to 2.61 Å, where Br had 6 Li at 2.57 to 2.87 Å. At a charge of 0 the defect has the trapped hole. 76% of its orbital is on one N. The N's 6 bonds to Li, of 1.91 to 1.99 Å, lengthen by between 0.11 and 0.15 Å.", "Formation energy, not settled: 1.33 eV with the Fermi level in mid-gap (1.81 eV at the valence-band top and −0.41 eV at the conduction-band bottom), under the conditions of growth that favour the defect most, with chemical potentials, counted from the elements at 0 K, of −3.66 eV for Se and −3.17 eV for Br, in equilibrium with N₂ gas at 1000 K and 1 bar, solid LiBr from the Materials Project, solid Li₅NBr₂ from the Materials Project and solid Li₂Se from the Materials Project. Where the energy is below zero, the defect would form until it had moved the Fermi level. These energies put the crystal 8 meV per atom above its competing phases of other formulas, which is within the functional's error, so it is taken as level with them, which narrows the chemical potentials' range or fixes them.", "At a charge of 0 the defect can capture an electron from the conduction-band bottom, which frees 2.22 eV. Its luminescence isn't settled, since its levels aren't, so these numbers are only for information. The atoms then move, by 2.7 amu^½ Å in mass-weighted distance, and give 0.81 eV to phonons, so the emission peaks at 1.41 eV. Of that relaxation, 0.29 eV is the correction for the cell's size, mostly for the ions' polarisation beyond it. The motion and its forces are only those within the cell. By the forces that set off that motion, the phonons' mean energy is 50 meV, and so the Huang–Rhys factor is 16. That makes the band 0.47 eV wide at half its height in the cold, and 0.55 eV at 300 K. The two states' parabolas cross 0.62 eV up, which is the classical barrier to capture without light. Any error in HSE06's gap passes into these energies.", "At a charge of +1 at least one starting structure didn't settle, or rearranged the whole cell, and is left out.", "These further numbers aren't settled. A state at a charge of +1 isn't counted, since the whole cell rearranged. If it is counted, then by r²SCAN's own states, at +1, 0 and −1, without the trapped one, (+1/0) lies 0.37 eV above the valence-band top."]}, "run_times": {"this_property": ["Our DFT code, r²SCAN single point (80 atoms, 9 k-points): 12 s on 16 vCPUs (AMD EPYC).", "Our DFT code, HSE06 single point (80 atoms, 4 k-points): 5.3 min on 32 vCPUs (AMD EPYC).", "Our DFT code, r²SCAN single point with band energies (80 atoms, 16 k-points, bands at 4 k-points): 20 s on 16 vCPUs (AMD EPYC).", "Our DFT code, r²SCAN DFPT Γ-point phonons, permittivity and Born charges with their ground state (80 atoms, 16 k-points, further k-points of its own for the field's response): 9.6 min on 16 vCPUs (AMD EPYC).", "pydefect, finite-size charge corrections, 21 runs: 2 to 5 s each on 4 vCPUs, summing to 64 s.", "Its runs, timed or not, include those on the perfect crystal, and any on an element, but not those behind its hull of competing phases."]}}